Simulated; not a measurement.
{"formula": "Ba2PdPt3Bi4", "space_group": "P-4m2", "property": "electric field gradients and quadrupole couplings", "method": {"name": "r²SCAN+rVV10", "program": "our DFT code", "known_error": "These runs use's own PAW data, which differ from the ground state's."}, "notes": ["Spin–orbit coupling is left out, which can move the gradients at and beside Pt and Bi. In our tests it moved some heavy elements' by next to nothing, and Bi's in Bi₂Se₃ by over half."], "caution": "Some of these results are doubtful; see the notes after them.", "values": {"sites": {"Ba": {"Vzz_1e21_V_per_m2": 1.12, "asymmetry": 0.96, "isotope": "137Ba", "quadrupole_coupling_size_MHz": 6.37, "highest_NQR_line_MHz": 3.64}, "Pd": {"Vzz_1e21_V_per_m2": 0.82, "asymmetry": 0.0, "isotope": "105Pd", "quadrupole_coupling_size_MHz": 13.0, "highest_NQR_line_MHz": 3.91}, "Pt1": {"Vzz_1e21_V_per_m2": 2.07, "asymmetry": 0.0}, "Pt2": {"Vzz_1e21_V_per_m2": -1.58, "asymmetry": 0.26}, "Bi1": {"Vzz_1e21_V_per_m2": -30.6, "asymmetry": 0.0, "Vzz_axis": "along c", "isotope": "209Bi", "quadrupole_coupling_size_MHz": 313, "highest_NQR_line_MHz": 52.1}, "Bi2": {"Vzz_1e21_V_per_m2": -30.3, "asymmetry": 0.0, "Vzz_axis": "along c", "isotope": "209Bi", "quadrupole_coupling_size_MHz": 310, "highest_NQR_line_MHz": 51.6}, "Bi3": {"Vzz_1e21_V_per_m2": -11.0, "asymmetry": 0.33, "Vzz_axis": "at right angles to c", "isotope": "209Bi", "quadrupole_coupling_size_MHz": 112, "highest_NQR_line_MHz": 18.5}}}, "structure": {"cell": {"a": 4.911, "c": 10.79}, "sites": [["Ba", "2g", 0, 0.5, 0.2406], ["Pd", "1a", 0, 0, 0], ["Pt", "1b", 0.5, 0.5, 0], ["Pt", "2g", 0, 0.5, 0.6234], ["Bi", "1c", 0.5, 0.5, 0.5], ["Bi", "1d", 0, 0, 0.5], ["Bi", "2g", 0, 0.5, 0.878]], "relaxed_in": "r²SCAN+rVV10", "starting_structure": "a calculated one from the Alexandria database"}, "ground_state": {"method": "r²SCAN+rVV10", "program": "our DFT code", "energy_above_hull_meV_per_atom": 9, "magnetic_order": "none"}, "notes_on_the_results": {"notes": ["The gradients are for atoms at rest. Vzz is the tensor's principal value of largest size. A coupling is the size of eQVzz/h, for the isotope's tabulated quadrupole moment Q (Stone, IAEA, INDC(NDS)-0833, 2021, and for Bi arXiv:2503.19488). A site's number counts its element's sites in the structure's order.", "By Löwdin's projections in our DFT code, Bi1's p orbital along the axis of Vzz holds 1.19 electrons, and the two across it 1.02 each on average; Bi2's p orbital along the axis of Vzz holds 1.18 electrons, and the two across it 1.02 each on average; Bi3's p orbital along the axis of Vzz holds 1.16 electrons, and the two across it 1.11 each on average. These counts move charge from anions to cations, so they compare only between sites with like neighbours, and to about 0.03 electron. In our tests an imbalance of under 0.2 electron followed the gradient poorly.", "The gradient at Pd, Pt1 and Pt2 is what is left of large parts that cancel. In our repeats of gradients over 0.3 × 10²¹ V/m² that passed our other checks, our DFT code's and VASP's sizes differed by over a quarter at 3 of 36 sites of Pd.", "At Ba, Pd, Pt1 and Pt2, a coarser mesh of k-points may change the gradient by up to a quarter, or by 0.04 × 10²¹ V/m² where it is small.", "We haven't compared a gradient at Pt1 and Pt2 with measurement, so the known error doesn't cover it.", "Where the asymmetry is near 1, Vzz's sign and axis say little."]}, "run_times": {"this_property": ["Our DFT code, r²SCAN+rVV10 single point with electric field gradients (10 atoms, 1,568 k-points): 5.1 min on 4 vCPUs (Intel Xeon).", "Our DFT code, r²SCAN+rVV10 single point with electric field gradients on a coarser k-mesh as a check (10 atoms, 726 k-points): 1.8 min on 4 vCPUs (Intel Xeon).", "Our DFT code, r²SCAN+rVV10 single point (10 atoms, 384 k-points): 70 s on 4 vCPUs (AMD EPYC).", "Together these used 32 vCPU-minutes."]}}